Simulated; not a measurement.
{"formula": "Lu2Ni2Al", "space_group": "Immm", "property": "Bader charges", "method": {"name": "r²SCAN, with Bader's analysis of the density", "program": "our DFT code", "known_error": "In our tests on over 100 crystals, our DFT code's and VASP's mean charges of an element differed by 0.01 e in the median, and by about 0.3 e at most, in perchlorates, where our DFT code's match a calculation with all the electrons."}, "notes": ["A Bader charge is not an oxidation state: in a salt it's usually smaller, and in an alloy it also counts how the atoms share the space.", "Our own script averages the atoms' charges, and gives any maximum of the density on a bond between two like atoms of a non-metal or metalloid to those atoms.", "Electrons between the atoms, as in an electride, count as an atom's unless the density has a maximum there."], "structure": {"cell": {"a": 4.108, "b": 5.274, "c": 8.068}, "sites": [["Lu", "4i", 0, 0, 0.2978], ["Ni", "4g", 0, 0.2673, 0], ["Al", "2b", 0, 0.5, 0.5]], "relaxed_in": "r²SCAN", "starting_structure": "a calculated one from the Materials Project"}, "values": {"mean_charges_e": {"Lu": 1.44, "Ni": -1.72, "Al": 0.55}, "mean_basin_volumes_Å3": {"Lu": 15.5, "Ni": 20.9, "Al": 14.5}}, "ground_state": {"method": "r²SCAN", "program": "our DFT code", "energy_above_hull_meV_per_atom": 0, "magnetic_order": "none"}, "run_times": {"this_property": ["Our DFT code, r²SCAN single point with Bader charges (5 atoms, 1,152 k-points): 36 s on 4 vCPUs (AMD EPYC)."]}}